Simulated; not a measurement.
{"material": "amorphous SiO₂/largely crystalline HfO₂ with an oxide layer of 75% Ti and 25% Y", "family": "dipole layers between amorphous silica and largely crystalline hafnia", "design": {"dopant": "Ti", "codopant": "Y", "share": 25}, "added_cations_1e14_per_cm2": {"Ti": 5.44, "Y": 1.81}, "method": "Learned potentials made this structure. NEP89 quenched the two films, and PET-MAD relaxed them, and then, with every mass set to 25 u, melted the middle of the stack at 5000 K, held it at 3200 K for 4.5 ps, cooled it to 1400 K in 9 ps and then to 100 K, and relaxed it. r²SCAN at 500 eV (PAW, Γ point, dipole correction) then relaxed it for up to 12 steps, towards 0.12 eV/Å. Atoms tagged 0 stayed where the potentials put them, and those tagged 2 moved as one body. The undoped stacks' and crystalline oxides' values were calculated beforehand in the DFT code, with the same PAW files. A threshold shift is the vacuum step of a blank, which is the same stack with a layer of HfO₂, less this stack's.", "check_against_measurements": "This method missed its check: for six elements, differences between mean shifts were 0.32 V off, where 0.25 was allowed and predicting no change gives 0.44. That supports a large change's direction, and not its size. The other quantities are unchecked. Measured with Ti alone, in other stacks: about +0.25 V for 1 nm of its oxide (Maeng et al., Applied Physics Letters 96, 082905, 2010). Measured with Y alone, in other stacks: −0.14 V for 0.1 nm of its oxide, and −0.22 V for 0.7 nm (Zheng et al., IEEE Transactions on Electron Devices, 2022).", "limits": "There is no silicon channel, gate metal or fixed charge, and the layer was put at the interface by hand. The potentials have no explicit long-range electrostatics. PET-MAD's energies favour large dipoles more than r²SCAN's do, so it probably exaggerates differences between layers. The slab's free faces can set its gap. The melt's height is fixed by an assumed volume for each oxide, which the added thickness mostly repeats.", "note": "This is one small glass. Its step scatters from glass to glass by 0.6 to 1.2 V, depending on the layer, so only the mean of many is a prediction. A state's shares are as the DFT code divides it among the atoms, and another division would give other shares.", "zero_of_the_shifts": "The blank only adds HfO₂ to HfO₂, which should shift nothing, yet its vacuum step lies 0.26 ± 0.05 V from that of the stack with no layer, for an unknown cause. So the zero of these shifts is unsure by about that much, and those from the blank were mostly more negative than the measured ones. This layer's mean shift is negative from the blank and positive from the stack with no layer, so the calculation doesn't show which way it moves a threshold.", "threshold_shift_of_all_cells_V": {"mean": -0.105, "standard_error": 0.063, "cells": 127, "mean_from_the_stack_with_no_layer": 0.158}, "r2SCAN": {"vacuum_step_hafnia_less_silica_eV": -0.69, "slab_gap_eV": 2.893, "highest_filled_state_shares": {"Si": 0.0, "O": 0.95, "Hf": 0.05, "Ti": 0.0, "Y": 0.0}, "lowest_empty_state_shares": {"Si": 0.0, "O": 0.23, "Hf": 0.05, "Ti": 0.71, "Y": 0.01}, "threshold_shift_V": -0.937, "largest_force_left_eV_per_angstrom": 0.077, "dopants": {"Ti": {"effective_coordination_number": 4.38, "oxygen_bond_angstrom": 1.872, "share_of_its_oxygens_on_Si": 0.32, "share_of_its_oxygens_on_Hf": 0.68}, "Y": {"effective_coordination_number": 5.9, "oxygen_bond_angstrom": 2.292, "share_of_its_oxygens_on_Si": 0.38, "share_of_its_oxygens_on_Hf": 0.85}}, "Si_O_Si_bridges": 40, "oxygens_on_one_Si": 16, "O_O_bonds": 0}, "structure_from_the_learned_potentials": {"cell_angstrom": [10.5, 10.5, 29.0], "elements": "Si Si O O Si O O Si O Si Si Si O O O O Si Si O O O O Si O O O O O Si O Si O O O O O Si O Si O Si O O O O O O O O O Si O Si Si Si Si O Si O O O O O Si Si O O O O O O Si O O O O O O Hf O O O O O Hf O O Hf O Hf O O Hf O O O Hf Hf O Hf Hf O O Hf O O O O Hf Hf O Hf Hf Hf O O O O Hf O O O O O O O Hf O Hf Hf O O Hf O O O O Hf Hf Hf O Hf O O O O O O Ti Ti O Ti O O O O Ti O Ti O Ti Y O O Y O O", "tags": "10011110111001011101001010100101101010011100011111101000111000010011101011221221211222222111112112122221121222212121111222111111212221212121112211111111111111111111111", "positions_angstrom": [[9.414, 3.184, 16.183], [10.06, 7.42, 6.302], [2.42, 7.739, 7.44], [3.544, 8.068, 9.776], [1.0, 5.213, 15.304], [0.354, 3.331, 9.336], [7.589, 6.157, 9.914], [6.4, 3.985, 6.848], [6.573, 0.386, 11.016], [3.951, 2.594, 13.09], [9.697, 2.688, 10.282], [7.18, 6.887, 5.996], [9.618, 8.591, 7.354], [4.584, 1.283, 12.347], [2.889, 2.609, 8.364], [0.722, 9.558, 10.023], [1.46, 1.507, 11.95], [7.531, 4.588, 9.677], [6.654, 5.325, 5.906], [8.715, 7.011, 14.288], [2.307, 5.9, 5.645], [6.117, 7.909, 5.265], [4.904, 4.747, 11.185], [0.992, 3.598, 6.838], [3.859, 4.323, 10.045], [8.722, 7.001, 5.436], [1.67, 7.615, 11.631], [6.251, 1.048, 8.412], [8.091, 9.01, 7.718], [6.251, 4.114, 10.538], [3.432, 8.661, 8.29], [2.162, 1.067, 10.536], [3.988, 10.122, 15.146], [0.709, 1.144, 8.286], [7.729, 8.265, 12.249], [4.889, 4.062, 7.418], [8.828, 8.353, 13.453], [2.571, 5.163, 8.119], [4.986, 8.916, 5.89], [10.268, 8.645, 12.657], [1.61, 0.189, 9.283], [9.653, 7.636, 10.339], [0.806, 8.001, 5.398], [0.138, 6.085, 7.063], [6.625, 2.439, 6.267], [10.452, 2.093, 11.583], [8.613, 1.569, 9.701], [6.371, 0.843, 16.46], [4.228, 2.476, 14.676], [8.763, 3.966, 10.504], [4.745, 7.882, 10.836], [2.778, 10.134, 8.283], [0.366, 8.364, 11.064], [1.266, 2.675, 8.173], [3.678, 4.028, 8.484], [6.469, 0.862, 6.787], [6.073, 8.256, 10.051], [5.555, 0.003, 12.236], [10.312, 2.916, 17.592], [7.447, 4.266, 8.047], [7.717, 10.283, 6.731], [4.834, 8.659, 7.496], [3.55, 8.438, 5.203], [7.311, 0.614, 9.614], [1.484, 5.181, 6.893], [7.299, 7.582, 7.481], [2.388, 2.659, 12.638], [7.982, 9.597, 9.234], [0.866, 6.168, 14.019], [5.354, 0.035, 5.862], [4.691, 9.056, 12.017], [2.321, 7.546, 5.825], [1.743, 9.35, 18.125], [5.133, 7.84, 19.148], [3.617, 4.399, 23.746], [6.062, 7.894, 23.793], [3.76, 7.794, 16.383], [6.382, 6.142, 21.981], [7.499, 0.894, 22.261], [5.428, 5.167, 16.863], [3.661, 6.139, 21.785], [2.005, 0.793, 16.261], [2.716, 7.857, 20.159], [8.916, 9.641, 21.784], [7.499, 4.393, 22.267], [8.87, 7.894, 23.742], [3.616, 0.895, 23.736], [2.25, 7.891, 22.263], [6.057, 0.889, 23.786], [4.466, 1.323, 16.25], [5.079, 2.491, 17.966], [2.309, 2.73, 18.226], [7.908, 10.019, 16.279], [6.501, 8.534, 15.904], [8.863, 0.896, 23.738], [7.6, 1.148, 20.174], [1.32, 4.527, 18.343], [10.164, 6.142, 23.37], [10.458, 7.123, 18.996], [2.25, 4.393, 22.267], [4.915, 9.64, 23.365], [6.381, 2.644, 21.979], [1.136, 9.642, 21.983], [6.531, 4.19, 18.246], [9.995, 10.206, 17.105], [6.061, 4.389, 23.797], [4.992, 0.839, 19.886], [8.909, 2.647, 21.785], [4.913, 6.14, 23.373], [2.247, 0.894, 22.265], [3.66, 2.65, 21.786], [8.974, 6.073, 19.732], [7.502, 7.891, 22.267], [3.803, 2.655, 19.638], [1.131, 6.141, 21.976], [2.607, 4.918, 15.478], [8.844, 9.637, 14.484], [7.768, 7.793, 20.125], [9.076, 2.604, 19.663], [8.868, 4.399, 23.743], [3.663, 9.639, 21.78], [1.13, 2.642, 21.976], [8.592, 8.057, 17.072], [4.021, 10.299, 17.7], [2.454, 0.821, 19.957], [7.718, 4.353, 20.068], [1.081, 0.921, 18.195], [10.258, 4.452, 19.628], [10.162, 9.641, 23.372], [3.854, 6.195, 19.675], [0.812, 7.89, 23.793], [0.806, 0.894, 23.794], [4.912, 2.642, 23.372], [2.482, 4.453, 20.123], [0.81, 4.39, 23.793], [5.03, 4.433, 19.631], [3.619, 7.893, 23.735], [0.072, 8.132, 17.305], [10.161, 2.642, 23.37], [5.07, 8.549, 14.438], [7.424, 6.142, 18.234], [3.574, 9.633, 19.584], [6.386, 9.64, 21.973], [8.909, 6.144, 21.784], [10.327, 1.146, 19.645], [2.936, 5.782, 17.983], [9.083, 1.726, 15.559], [6.202, 10.087, 13.639], [4.052, 5.978, 15.988], [6.461, 1.013, 18.75], [8.2, 4.264, 16.411], [2.795, 9.378, 16.405], [7.145, 9.821, 18.311], [0.522, 5.93, 16.726], [3.233, 7.764, 13.849], [1.284, 0.335, 13.017], [7.811, 7.808, 10.486], [7.628, 2.482, 18.202], [1.555, 7.747, 13.5], [4.844, 6.365, 11.431], [6.893, 8.007, 18.594], [7.405, 6.339, 15.805], [4.625, 3.982, 12.569], [0.078, 3.87, 15.192], [0.269, 0.404, 14.892], [5.356, 6.482, 14.714], [1.177, 8.714, 15.462]]}, "structure_after_r2SCAN": {"cell_angstrom": [10.5, 10.5, 29.0], "elements": "Si Si O O Si O O Si O Si Si Si O O O O Si Si O O O O Si O O O O O Si O Si O O O O O Si O Si O Si O O O O O O O O O Si O Si Si Si Si O Si O O O O O Si Si O O O O O O Si O O O O O O Hf O O O O O Hf O O Hf O Hf O O Hf O O O Hf Hf O Hf Hf O O Hf O O O O Hf Hf O Hf Hf Hf O O O O Hf O O O O O O O Hf O Hf Hf O O Hf O O O O Hf Hf Hf O Hf O O O O O O Ti Ti O Ti O O O O Ti O Ti O Ti Y O O Y O O", "tags": "10011110111001011101001010100101101010011100011111101000111000010011101011221221211222222111112112122221121222212121111222111111212221212121112211111111111111111111111", "positions_angstrom": [[9.347, 3.204, 16.078], [10.06, 7.42, 6.302], [2.42, 7.739, 7.44], [3.543, 8.063, 9.768], [0.945, 5.216, 15.191], [0.357, 3.34, 9.329], [7.544, 6.176, 9.869], [6.4, 3.985, 6.848], [6.598, 0.41, 11.017], [3.937, 2.638, 13.033], [9.692, 2.714, 10.274], [7.18, 6.887, 5.996], [9.618, 8.591, 7.354], [4.577, 1.334, 12.282], [2.889, 2.609, 8.364], [0.692, 9.572, 9.996], [1.46, 1.527, 11.918], [7.528, 4.603, 9.671], [6.654, 5.325, 5.906], [8.724, 7.031, 14.256], [2.307, 5.9, 5.645], [6.117, 7.909, 5.265], [4.919, 4.781, 11.166], [0.992, 3.598, 6.838], [3.872, 4.352, 10.032], [8.722, 7.001, 5.436], [1.637, 7.629, 11.58], [6.251, 1.048, 8.412], [8.091, 9.01, 7.718], [6.259, 4.119, 10.536], [3.432, 8.661, 8.29], [2.16, 1.075, 10.51], [3.921, 10.156, 15.07], [0.709, 1.144, 8.286], [7.691, 8.273, 12.229], [4.889, 4.062, 7.418], [8.809, 8.37, 13.417], [2.571, 5.163, 8.119], [4.986, 8.916, 5.89], [10.234, 8.678, 12.601], [1.605, 0.189, 9.272], [9.626, 7.631, 10.303], [0.806, 8.001, 5.398], [0.138, 6.085, 7.063], [6.625, 2.439, 6.267], [10.445, 2.103, 11.567], [8.608, 1.602, 9.683], [6.287, 0.877, 16.379], [4.184, 2.512, 14.616], [8.772, 4.004, 10.497], [4.758, 7.918, 10.813], [2.778, 10.134, 8.283], [0.333, 8.376, 11.025], [1.266, 2.675, 8.173], [3.678, 4.028, 8.484], [6.469, 0.862, 6.787], [6.069, 8.32, 10.006], [5.547, 0.05, 12.213], [10.233, 2.948, 17.49], [7.447, 4.266, 8.047], [7.717, 10.283, 6.731], [4.834, 8.659, 7.496], [3.55, 8.438, 5.203], [7.321, 0.629, 9.61], [1.484, 5.181, 6.893], [7.299, 7.582, 7.481], [2.378, 2.704, 12.571], [7.998, 9.618, 9.226], [0.829, 6.165, 13.898], [5.354, 0.035, 5.862], [4.682, 9.102, 11.979], [2.321, 7.546, 5.825], [1.677, 9.372, 18.029], [5.06, 7.884, 19.037], [3.535, 4.454, 23.639], [5.98, 7.948, 23.686], [3.73, 7.825, 16.286], [6.3, 6.196, 21.874], [7.417, 0.948, 22.154], [5.351, 5.192, 16.769], [3.579, 6.193, 21.678], [1.94, 0.817, 16.181], [2.64, 7.903, 20.052], [8.834, 9.696, 21.677], [7.418, 4.448, 22.16], [8.788, 7.949, 23.635], [3.534, 0.949, 23.629], [2.168, 7.946, 22.156], [5.975, 0.944, 23.679], [4.393, 1.361, 16.188], [4.998, 2.535, 17.887], [2.232, 2.772, 18.12], [7.857, 10.09, 16.202], [6.454, 8.568, 15.854], [8.782, 0.95, 23.631], [7.532, 1.201, 20.076], [1.242, 4.569, 18.236], [10.082, 6.196, 23.263], [10.4, 7.131, 18.879], [2.169, 4.448, 22.16], [4.833, 9.694, 23.258], [6.299, 2.698, 21.872], [1.054, 9.697, 21.876], [6.448, 4.227, 18.16], [9.943, 10.244, 17.013], [5.979, 4.443, 23.69], [4.915, 0.885, 19.795], [8.827, 2.702, 21.678], [4.831, 6.195, 23.266], [2.165, 0.948, 22.158], [3.578, 2.704, 21.68], [8.896, 6.121, 19.626], [7.42, 7.946, 22.16], [3.712, 2.708, 19.538], [1.05, 6.196, 21.869], [2.548, 4.924, 15.386], [8.805, 9.663, 14.418], [7.685, 7.83, 20.015], [9.0, 2.658, 19.552], [8.786, 4.454, 23.636], [3.582, 9.694, 21.674], [1.048, 2.697, 21.869], [8.543, 8.109, 16.998], [3.95, 10.332, 17.614], [2.378, 0.864, 19.849], [7.639, 4.408, 19.956], [1.0, 0.946, 18.108], [10.172, 4.496, 19.517], [10.081, 9.696, 23.265], [3.775, 6.25, 19.566], [0.73, 7.944, 23.686], [0.724, 0.948, 23.687], [4.83, 2.697, 23.265], [2.397, 4.506, 20.01], [0.729, 4.444, 23.686], [4.947, 4.488, 19.528], [3.538, 7.947, 23.628], [0.014, 8.153, 17.202], [10.08, 2.697, 23.263], [5.032, 8.584, 14.4], [7.351, 6.189, 18.115], [3.501, 9.668, 19.493], [6.304, 9.695, 21.866], [8.828, 6.198, 21.677], [10.249, 1.203, 19.549], [2.856, 5.828, 17.879], [9.005, 1.737, 15.474], [6.172, 10.138, 13.624], [3.994, 6.007, 15.885], [6.385, 1.055, 18.671], [8.145, 4.288, 16.298], [2.738, 9.404, 16.321], [7.098, 9.874, 18.219], [0.458, 5.954, 16.595], [3.208, 7.759, 13.786], [1.301, 0.351, 12.977], [7.792, 7.821, 10.469], [7.55, 2.521, 18.095], [1.53, 7.759, 13.446], [4.885, 6.4, 11.398], [6.825, 8.058, 18.479], [7.352, 6.35, 15.721], [4.622, 4.03, 12.55], [0.032, 3.865, 15.087], [0.216, 0.432, 14.813], [5.327, 6.519, 14.634], [1.127, 8.728, 15.366]]}, "run_times": ["melt and quench of 2 cells with the learned potential PET-MAD, 64 runs (167 atoms): 3,027 to 7,310 s each on 4 vCPUs (AMD EPYC, Intel Xeon).", "r²SCAN relaxation, 128 runs (167 atoms): 113 to 884 s each on 16 vCPUs (AMD EPYC, Intel Xeon).", "HSE06 single point, 4 runs (167 atoms): 478 to 940 s each on 16 vCPUs (AMD EPYC, Intel Xeon)."]}